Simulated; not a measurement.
{"formula": "CuNi3Se6", "space_group": "R3", "property": "electric field gradients and quadrupole couplings", "method": {"name": "r²SCAN", "program": "our DFT code", "known_error": "In our tests on 74 crystals, 83 quadrupole couplings of various elements lay typically 10% from the measured ones, and within 25% four times in five, though small ones can be far off."}, "notes": ["The gradients are for atoms at rest. Vzz is the tensor's principal value of largest size. A coupling is the size of eQVzz/h, for the isotope's tabulated quadrupole moment Q (Stone, IAEA, INDC(NDS)-0833, 2021). A site's number counts its element's sites in the structure's order."], "caution": "Some of these results are doubtful; see the notes after them.", "structure": {"cell": {"a": 6.162, "c": 16.13}, "sites": [["Cu", "3a", 0, 0, 0], ["Ni", "3a", 0, 0, 0.1974], ["Ni", "3a", 0, 0, 0.5077], ["Ni", "3a", 0, 0, 0.7017], ["Se", "9b", 0.0028, 0.6895, 0.1036], ["Se", "9b", 0.0385, 0.3595, 0.2682]], "relaxed_in": "r²SCAN", "starting_structure": "a calculated one from the Alexandria database"}, "values": {"sites": {"Cu": {"Vzz_1e21_V_per_m2": -0.29, "asymmetry": 0.0, "Vzz_axis": "along c", "isotope": "63Cu", "quadrupole_coupling_size_MHz": 1.52, "highest_NQR_line_MHz": 0.761}, "Ni1": {"Vzz_1e21_V_per_m2": -0.13, "asymmetry": 0.0, "isotope": "61Ni", "quadrupole_coupling_size_MHz": 0.528, "highest_NQR_line_MHz": 0.264}, "Ni2": {"Vzz_1e21_V_per_m2": -0.31, "asymmetry": 0.0, "isotope": "61Ni", "quadrupole_coupling_size_MHz": 1.23, "highest_NQR_line_MHz": 0.614}, "Ni3": {"Vzz_1e21_V_per_m2": -0.46, "asymmetry": 0.0, "isotope": "61Ni", "quadrupole_coupling_size_MHz": 1.81, "highest_NQR_line_MHz": 0.907}, "Se1": {"Vzz_1e21_V_per_m2": -17.3, "asymmetry": 0.36}, "Se2": {"Vzz_1e21_V_per_m2": -16.7, "asymmetry": 0.13}}}, "ground_state": {"method": "r²SCAN", "program": "our DFT code", "energy_above_hull_meV_per_atom": 92, "magnetic_order": "none"}, "notes_on_the_results": {"notes": ["By Löwdin's projections, Cu's d orbitals hold 9.62 electrons, and dxy + dx²−y² − (dxz + dyz)/2 − dz² is −0.03, with z along the axis of Vzz. These counts move charge from anions to cations, so they compare only between sites with like neighbours, and to about 0.03 electron. A positive imbalance makes Vzz more positive, but uneven p orbitals, which aren't counted, often outweigh it.", "The gradient at Ni1, Ni2 and Ni3 is less sure than the known error says. In our repeats of gradients over 0.3 × 10²¹ V/m² that passed our other checks, our DFT code's and VASP's sizes differed by over a quarter at 17 of 48 sites of Ni and 12 of 44 of Ir, against 4% of all others.", "At Ni1, Ni2, Ni3, Se1 and Se2, a coarser mesh of k-points may change the gradient by up to a quarter, or by 0.04 × 10²¹ V/m² where it is small."]}, "run_times": {"this_property": ["Our DFT code, r²SCAN single point with electric field gradients, 2 runs (10 atoms): 29 s (11×11×11 k-mesh) and 43 s (13×13×13 k-mesh) on 16 vCPUs (AMD EPYC).", "Our DFT code, r²SCAN single point (10 atoms, 8×8×8 k-mesh): 22 s on 16 vCPUs (AMD EPYC).", "Together these used 25 vCPU-minutes."]}}